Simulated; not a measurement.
{"formula": "NaPd2S3", "space_group": "P-3m1", "property": "orbital make-up of the electronic states", "method": {"name": "r²SCAN, with Löwdin's projections of the states", "program": "our DFT code", "known_error": "In our tests on 61 crystals, our DFT code and VASP agreed within 0.05 eV on a centre and 1 point on a share nine times in ten, but another choice of orbitals often changes a share by 10 to 60% of itself, and typically moves a centre by 0.1 eV, or by 0.3 for an early metal's d and 0.7 for a metal's p."}, "notes": ["Our DFT code projects the states on free atoms' orbitals, made orthogonal by Löwdin's method, and our own script averages over energy, so counts and shares are approximate.", "A shell's centre is the mean energy of the middle 80% of its filled states, over all its element's atoms, and its marks are the means around their 10% and 90% points. Its count includes its share of the bonds, so a formally empty shell has one too.", "Energies are from the valence-band top, and states are counted down to −12 eV, or −17 for S 3p. A shell may have gaps between its marks, so its centre is a mean and needn't be a level. Weight in a distant band can pull a mark far out, and the centre too.", "The shares of the highest filled and the lowest empty state are means over any states that are degenerate with them. Those within 0.3 eV can differ, since a flatter band nearby can outweigh that state.", "The rest of the states lies in shells that aren't named, such as most elements' outer s, or in no orbital, as between the atoms. Most metals' empty p shells aren't projected on, so their neighbours' counts and shares take in part of that weight."], "values": {"filled_shells": {"Pd 4d": {"electrons_per_atom": 8.8, "centre_eV": -2.61, "lower_mark_eV": -4.9, "upper_mark_eV": -0.6}, "S 3p": {"electrons_per_atom": 4.6, "centre_eV": -2.65, "lower_mark_eV": -5.1, "upper_mark_eV": -0.3}}, "shares_within_0.3_eV_of_the_valence_band_top_percent": {"S 3p": 58, "Pd 4d": 37, "the rest": 5}, "shares_within_0.3_eV_of_the_conduction_band_bottom_percent": {"S 3p": 55, "Pd 4d": 32, "the rest": 13}, "shares_of_the_highest_filled_state_percent": {"S 3p": 84, "Pd 4d": 14, "the rest": 3}, "shares_of_the_lowest_empty_state_percent": {"S 3p": 51, "Pd 4d": 33, "the rest": 16}}, "structure": {"cell": {"a": 7, "c": 5.774}, "sites": [["Na", "2d", "1/3", "2/3", 0.4124], ["Pd", "1a", 0, 0, 0], ["Pd", "3e", 0.5, 0, 0], ["S", "6i", 0.1703, 0.8297, 0.7896]], "relaxed_in": "r²SCAN", "starting_structure": "a calculated one, made by putting other elements into a structure from the Materials Project or the Crystallography Open Database and relaxing it with the learned potential PET-OMat"}, "ground_state": {"method": "r²SCAN", "program": "our DFT code", "energy_above_hull_meV_per_atom": 25, "magnetic_order": "none"}, "notes_on_the_results": {"notes": ["The remaining notes are on the crystal's structure and ground state.", "At its size, the gap in r²SCAN is typically 20 to 40% too narrow, by our tests, and can be under half the real one."]}, "run_times": {"this_property": ["Our DFT code, r²SCAN single point with density of states (12 atoms, 80 k-points, 810-point k-mesh for the density of states): 16 s on 16 vCPUs (Intel Xeon)."]}}